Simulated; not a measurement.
{"material": "amorphous Si₀.₇Y₀.₃O₁.₈₅ on GaN", "family": "amorphous insulators on GaN and silicon carbide", "design": {"channel": "GaN", "host": "Si", "guest": "Y", "share": 0.3, "nitrogen": 0}, "what": "one periodic stack of amorphous Si₀.₇Y₀.₃O₁.₈₅ and GaN(0001), with two interfaces", "formula": "Ga120Y12H18N120O83Si28", "method": "Quenched from the melt with the learned potential PET-MAD, and partly relaxed in r²SCAN with the channel's inner planes held. The barriers use this stack's line-up, HSE06 edges for the channel, and dielectric-dependent PBE0 edges for the vibrating glass. The channel is two mirrored halves, whose backs are capped with hydrogen and face each other across a gap.", "check_against_measurements": {"summary": "Barriers for holes were compared with 18 photoemission values from three groups, mostly of simple oxides on GaN. A change of insulator within one group's values was 0.63 eV off, against 1.03 eV for predicting no change, but among the metal oxides alone it was hardly better than predicting no change. Barriers for electrons failed the same check (1.6 eV off, no better than no change), and oxynitrides, the interface's own dipole and the other properties are unchecked.", "properties": {"barrier for holes": {"bar": "missed, with an error in a change of 0.63 eV, where 0.5 was allowed and predicting no change gives 1.03", "least_change_taken_as_resolved": "0.65 eV"}}, "failed": {"barrier for electrons": "an error in a change of 1.63 eV, against a bar of 0.50 and 1.60 for predicting no change"}}, "caveats": ["The hybrid's gaps of these glasses can miss those of real films by about 2 eV either way. Silica's is 9.9 eV against a measured 8.9 (Afanas'ev and Stesmans, 2000), and MgO's barriers on GaN are 2.3 eV for holes and 0.1 for electrons, against a measured 1.2 and 2.8 (Supardan and colleagues, 2019)."], "caution": "Some of these results are doubtful; see the notes after them.", "against_photoemission": "This very pair wasn't compared. In the check's SiO₂ on GaN, the barrier for holes is within 0.1 eV of the median of 2 series of measurements (whose values span 1.2 eV). This design may miss by another amount.", "quench_ps": 13.8, "barriers_ev": {"electrons": 3.128, "holes": 1.528}, "r2scan_gap_at_one_k_point_ev": 1.971, "largest_force_left_ev_angstrom": 0.091, "structure_from_learned_potential": {"lattice_angstrom": [[9.567, 5.524, 0.0], [-9.567, 5.524, 0.0], [0.0, 0.0, 47.224]], "sites_fractional": [["Ga", 0.9858, 0.4922, 0.5945], ["Ga", 0.1654, 0.8312, 0.5922], ["Ga", 0.99, 0.9881, 0.592], ["Ga", 0.1671, 0.3347, 0.594], ["Ga", 0.3339, 0.6719, 0.5938], ["Ga", 0.3321, 0.1689, 0.5953], ["Ga", 0.5078, 0.5058, 0.5956], ["Ga", 0.6662, 0.837, 0.5956], ["Ga", 0.5005, 0.0074, 0.5912], ["Ga", 0.683, 0.3433, 0.5933], ["Ga", 0.837, 0.6937, 0.5932], ["Ga", 0.8354, 0.1669, 0.594], ["N", 0.1617, 0.6578, 0.5814], ["N", 0.3304, 0.0027, 0.5804], ["N", 0.1607, 0.1629, 0.5811], ["N", 0.338, 0.5046, 0.5824], ["N", 0.4984, 0.8356, 0.5801], ["N", 0.5067, 0.3358, 0.5826], ["N", 0.6642, 0.6734, 0.5796], ["N", 0.8294, 0.0019, 0.5797], ["N", 0.672, 0.1735, 0.5801], ["N", 0.8349, 0.5192, 0.5808], ["N", 0.0086, 0.8369, 0.5772], ["N", 0.0009, 0.3349, 0.5806], ["Ga", 0.1659, 0.6648, 0.5393], ["Ga", 0.3323, 0.0006, 0.539], ["Ga", 0.1657, 0.1656, 0.5395], ["Ga", 0.3346, 0.501, 0.5398], ["Ga", 0.5004, 0.833, 0.539], ["Ga", 0.501, 0.3339, 0.54], ["Ga", 0.6663, 0.6677, 0.5389], ["Ga", 0.8322, 0.9999, 0.5388], ["Ga", 0.668, 0.1678, 0.5387], ["Ga", 0.8338, 0.5033, 0.5391], ["Ga", 0.0008, 0.8334, 0.5374], ["Ga", 0.0003, 0.3333, 0.5392], ["N", 0.0, 0.5, 0.5256], ["N", 0.1667, 0.8333, 0.5256], ["N", 0.0, 0.0, 0.5256], ["N", 0.1667, 0.3333, 0.5256], ["N", 0.3333, 0.6667, 0.5256], ["N", 0.3333, 0.1667, 0.5256], ["N", 0.5, 0.5, 0.5256], ["N", 0.6667, 0.8333, 0.5256], ["N", 0.5, 0.0, 0.5256], ["N", 0.6667, 0.3333, 0.5256], ["N", 0.8333, 0.6667, 0.5256], ["N", 0.8333, 0.1667, 0.5256], ["Ga", 0.0, 0.5, 0.4841], ["Ga", 0.1667, 0.8333, 0.4841], ["Ga", 0.0, 0.0, 0.4841], ["Ga", 0.1667, 0.3333, 0.4841], ["Ga", 0.3333, 0.6667, 0.4841], ["Ga", 0.3333, 0.1667, 0.4841], ["Ga", 0.5, 0.5, 0.4841], ["Ga", 0.6667, 0.8333, 0.4841], ["Ga", 0.5, 0.0, 0.4841], ["Ga", 0.6667, 0.3333, 0.4841], ["Ga", 0.8333, 0.6667, 0.4841], ["Ga", 0.8333, 0.1667, 0.4841], ["N", 0.1667, 0.6667, 0.4706], ["N", 0.3333, 1.0, 0.4706], ["N", 0.1667, 0.1667, 0.4706], ["N", 0.3333, 0.5, 0.4706], ["N", 0.5, 0.8333, 0.4706], ["N", 0.5, 0.3333, 0.4706], ["N", 0.6667, 0.6667, 0.4706], ["N", 0.8333, 1.0, 0.4706], ["N", 0.6667, 0.1667, 0.4706], ["N", 0.8333, 0.5, 0.4706], ["N", 0.0, 0.8333, 0.4706], ["N", 1.0, 0.3333, 0.4706], ["Ga", 0.1667, 0.6667, 0.4291], ["Ga", 0.3333, 1.0, 0.4291], ["Ga", 0.1667, 0.1667, 0.4291], ["Ga", 0.3333, 0.5, 0.4291], ["Ga", 0.5, 0.8333, 0.4291], ["Ga", 0.5, 0.3333, 0.4291], ["Ga", 0.6667, 0.6667, 0.4291], ["Ga", 0.8333, 1.0, 0.4291], ["Ga", 0.6667, 0.1667, 0.4291], ["Ga", 0.8333, 0.5, 0.4291], ["Ga", 0.0, 0.8333, 0.4291], ["Ga", 1.0, 0.3333, 0.4291], ["N", 0.0, 0.5, 0.4156], ["N", 0.1667, 0.8333, 0.4156], ["N", 0.0, 0.0, 0.4156], ["N", 0.1667, 0.3333, 0.4156], ["N", 0.3333, 0.6667, 0.4156], ["N", 0.3333, 0.1667, 0.4156], ["N", 0.5, 0.5, 0.4156], ["N", 0.6667, 0.8333, 0.4156], ["N", 0.5, 0.0, 0.4156], ["N", 0.6667, 0.3333, 0.4156], ["N", 0.8333, 0.6667, 0.4156], ["N", 0.8333, 0.1667, 0.4156], ["Ga", 0.0, 0.5, 0.3741], ["Ga", 0.1667, 0.8333, 0.3741], ["Ga", 0.0, 0.0, 0.3741], ["Ga", 0.1667, 0.3333, 0.3741], ["Ga", 0.3333, 0.6667, 0.3741], ["Ga", 0.3333, 0.1667, 0.3741], ["Ga", 0.5, 0.5, 0.3741], ["Ga", 0.6667, 0.8333, 0.3741], ["Ga", 0.5, 0.0, 0.3741], ["Ga", 0.6667, 0.3333, 0.3741], ["Ga", 0.8333, 0.6667, 0.3741], ["Ga", 0.8333, 0.1667, 0.3741], ["N", 0.1667, 0.6667, 0.3606], ["N", 0.3333, 1.0, 0.3606], ["N", 0.1667, 0.1667, 0.3606], ["N", 0.3333, 0.5, 0.3606], ["N", 0.5, 0.8333, 0.3606], ["N", 0.5, 0.3333, 0.3606], ["N", 0.6667, 0.6667, 0.3606], ["N", 0.8333, 1.0, 0.3606], ["N", 0.6667, 0.1667, 0.3606], ["N", 0.8333, 0.5, 0.3606], ["N", 0.0, 0.8333, 0.3606], ["N", 1.0, 0.3333, 0.3606], ["H", 0.3333, 1.0, 0.339], ["H", 0.1667, 0.1667, 0.339], ["H", 0.3333, 0.5, 0.339], ["H", 0.5, 0.8333, 0.339], ["H", 0.6667, 0.6667, 0.339], ["H", 0.6667, 0.1667, 0.339], ["H", 0.8333, 0.5, 0.339], ["H", 0.0, 0.8333, 0.339], ["H", 1.0, 0.3333, 0.339], ["Ga", 0.9936, 0.4899, 0.0014], ["Ga", 0.1633, 0.8244, 0.9989], ["Ga", 0.9948, 0.9989, 0.001], ["Ga", 0.1666, 0.3291, 0.0005], ["Ga", 0.3341, 0.659, 0.0009], ["Ga", 0.3298, 0.1624, 0.9975], ["Ga", 0.5068, 0.4993, 0.9999], ["Ga", 0.663, 0.8308, 0.0045], ["Ga", 0.4926, 0.9912, 0.9965], ["Ga", 0.6643, 0.328, 0.9982], ["Ga", 0.8316, 0.6664, 0.9977], ["Ga", 0.8307, 0.162, 0.003], ["N", 0.1639, 0.6574, 0.0132], ["N", 0.3278, 0.9947, 0.0121], ["N", 0.1647, 0.1623, 0.0133], ["N", 0.3363, 0.4941, 0.0139], ["N", 0.4938, 0.8288, 0.0144], ["N", 0.499, 0.3267, 0.0126], ["N", 0.6702, 0.6669, 0.0146], ["N", 0.8311, 0.9984, 0.0159], ["N", 0.661, 0.1602, 0.0126], ["N", 0.8281, 0.4978, 0.0127], ["N", 0.9996, 0.8325, 0.0126], ["N", 0.9993, 0.326, 0.015], ["Ga", 0.1666, 0.6658, 0.0548], ["Ga", 0.3327, 0.9996, 0.0537], ["Ga", 0.1672, 0.1663, 0.0546], ["Ga", 0.3342, 0.4993, 0.055], ["Ga", 0.4985, 0.8335, 0.0552], ["Ga", 0.4998, 0.332, 0.0542], ["Ga", 0.6676, 0.6659, 0.0554], ["Ga", 0.8339, 0.0003, 0.0564], ["Ga", 0.6647, 0.1656, 0.0544], ["Ga", 0.8317, 0.4999, 0.0543], ["Ga", 0.0, 0.8329, 0.0543], ["Ga", 0.0005, 0.3325, 0.0557], ["N", 0.0, 0.5, 0.0685], ["N", 0.1667, 0.8333, 0.0685], ["N", 0.0, 0.0, 0.0685], ["N", 0.1667, 0.3333, 0.0685], ["N", 0.3333, 0.6667, 0.0685], ["N", 0.3333, 0.1667, 0.0685], ["N", 0.5, 0.5, 0.0685], ["N", 0.6667, 0.8333, 0.0685], ["N", 0.5, 0.0, 0.0685], ["N", 0.6667, 0.3333, 0.0685], ["N", 0.8333, 0.6667, 0.0685], ["N", 0.8333, 0.1667, 0.0685], ["Ga", 0.0, 0.5, 0.11], ["Ga", 0.1667, 0.8333, 0.11], ["Ga", 0.0, 0.0, 0.11], ["Ga", 0.1667, 0.3333, 0.11], ["Ga", 0.3333, 0.6667, 0.11], ["Ga", 0.3333, 0.1667, 0.11], ["Ga", 0.5, 0.5, 0.11], ["Ga", 0.6667, 0.8333, 0.11], ["Ga", 0.5, 0.0, 0.11], ["Ga", 0.6667, 0.3333, 0.11], ["Ga", 0.8333, 0.6667, 0.11], ["Ga", 0.8333, 0.1667, 0.11], ["N", 0.1667, 0.6667, 0.1235], ["N", 0.3333, 1.0, 0.1235], ["N", 0.1667, 0.1667, 0.1235], ["N", 0.3333, 0.5, 0.1235], ["N", 0.5, 0.8333, 0.1235], ["N", 0.5, 0.3333, 0.1235], ["N", 0.6667, 0.6667, 0.1235], ["N", 0.8333, 1.0, 0.1235], ["N", 0.6667, 0.1667, 0.1235], ["N", 0.8333, 0.5, 0.1235], ["N", 0.0, 0.8333, 0.1235], ["N", 1.0, 0.3333, 0.1235], ["Ga", 0.1667, 0.6667, 0.165], ["Ga", 0.3333, 1.0, 0.165], ["Ga", 0.1667, 0.1667, 0.165], ["Ga", 0.3333, 0.5, 0.165], ["Ga", 0.5, 0.8333, 0.165], ["Ga", 0.5, 0.3333, 0.165], ["Ga", 0.6667, 0.6667, 0.165], ["Ga", 0.8333, 1.0, 0.165], ["Ga", 0.6667, 0.1667, 0.165], ["Ga", 0.8333, 0.5, 0.165], ["Ga", 0.0, 0.8333, 0.165], ["Ga", 1.0, 0.3333, 0.165], ["N", 0.0, 0.5, 0.1785], ["N", 0.1667, 0.8333, 0.1785], ["N", 0.0, 0.0, 0.1785], ["N", 0.1667, 0.3333, 0.1785], ["N", 0.3333, 0.6667, 0.1785], ["N", 0.3333, 0.1667, 0.1785], ["N", 0.5, 0.5, 0.1785], ["N", 0.6667, 0.8333, 0.1785], ["N", 0.5, 0.0, 0.1785], ["N", 0.6667, 0.3333, 0.1785], ["N", 0.8333, 0.6667, 0.1785], ["N", 0.8333, 0.1667, 0.1785], ["Ga", 0.0, 0.5, 0.22], ["Ga", 0.1667, 0.8333, 0.22], ["Ga", 0.0, 0.0, 0.22], ["Ga", 0.1667, 0.3333, 0.22], ["Ga", 0.3333, 0.6667, 0.22], ["Ga", 0.3333, 0.1667, 0.22], ["Ga", 0.5, 0.5, 0.22], ["Ga", 0.6667, 0.8333, 0.22], ["Ga", 0.5, 0.0, 0.22], ["Ga", 0.6667, 0.3333, 0.22], ["Ga", 0.8333, 0.6667, 0.22], ["Ga", 0.8333, 0.1667, 0.22], ["N", 0.1667, 0.6667, 0.2335], ["N", 0.3333, 1.0, 0.2335], ["N", 0.1667, 0.1667, 0.2335], ["N", 0.3333, 0.5, 0.2335], ["N", 0.5, 0.8333, 0.2335], ["N", 0.5, 0.3333, 0.2335], ["N", 0.6667, 0.6667, 0.2335], ["N", 0.8333, 1.0, 0.2335], ["N", 0.6667, 0.1667, 0.2335], ["N", 0.8333, 0.5, 0.2335], ["N", 0.0, 0.8333, 0.2335], ["N", 1.0, 0.3333, 0.2335], ["H", 0.3333, 1.0, 0.2551], ["H", 0.1667, 0.1667, 0.2551], ["H", 0.3333, 0.5, 0.2551], ["H", 0.5, 0.8333, 0.2551], ["H", 0.6667, 0.6667, 0.2551], ["H", 0.6667, 0.1667, 0.2551], ["H", 0.8333, 0.5, 0.2551], ["H", 0.0, 0.8333, 0.2551], ["H", 1.0, 0.3333, 0.2551], ["O", 0.9386, 0.8968, 0.6969], ["O", 0.4378, 0.5634, 0.6782], ["O", 0.1571, 0.5222, 0.9254], ["O", 0.0491, 0.9013, 0.8434], ["O", 0.9439, 0.4198, 0.9657], ["O", 0.0476, 0.4979, 0.8773], ["Si", 0.7983, 0.7581, 0.707], ["O", 0.8367, 0.6864, 0.8659], ["O", 0.1108, 0.198, 0.8913], ["O", 0.6802, 0.8604, 0.9662], ["Si", 0.1409, 0.0399, 0.8256], ["O", 0.803, 0.1419, 0.959], ["Si", 0.008, 0.4869, 0.9114], ["O", 0.2415, 0.0265, 0.8022], ["O", 0.8537, 0.9603, 0.771], ["Si", 0.3782, 0.919, 0.699], ["Si", 0.5758, 0.5635, 0.6655], ["O", 0.837, 0.1412, 0.6337], ["Si", 0.2614, 0.4829, 0.9432], ["Si", 0.2599, 0.5326, 0.7976], ["Si", 0.9999, 0.7393, 0.94], ["O", 0.1318, 0.2049, 0.7336], ["O", 0.8696, 0.3314, 0.9162], ["O", 0.8171, 0.6299, 0.717], ["O", 0.5512, 0.9026, 0.8552], ["O", 0.867, 0.8462, 0.6198], ["O", 0.2715, 0.2896, 0.681], ["O", 0.9501, 0.3223, 0.6746], ["O", 0.2073, 0.0068, 0.7465], ["Si", 0.253, 0.3262, 0.7519], ["O", 0.0697, 0.6746, 0.8437], ["O", 0.8615, 0.6973, 0.9592], ["O", 0.325, 0.2008, 0.6329], ["O", 0.7846, 0.9303, 0.9185], ["O", 0.5811, 0.7908, 0.7737], ["O", 0.6595, 0.5356, 0.7841], ["Y", 0.6054, 0.6934, 0.9309], ["O", 0.2822, 0.6817, 0.789], ["Si", 0.4791, 0.751, 0.8703], ["Si", 0.8093, 0.9917, 0.9492], ["O", 0.3521, 0.404, 0.8629], ["O", 0.096, 0.573, 0.6599], ["O", 0.1351, 0.7668, 0.9607], ["Si", 0.8291, 0.2692, 0.6504], ["O", 0.6226, 0.8561, 0.6347], ["Y", 0.5832, 0.2682, 0.6975], ["O", 0.4132, 0.549, 0.8077], ["O", 0.5646, 0.5227, 0.9633], ["O", 0.8823, 0.1989, 0.7947], ["Si", 0.9605, 0.7338, 0.8427], ["Si", 0.6639, 0.5953, 0.8691], ["O", 0.7668, 0.9537, 0.8221], ["Si", 0.0558, 0.4738, 0.688], ["Y", 0.1376, 0.0968, 0.9285], ["Si", 0.8916, 0.0594, 0.7992], ["O", 0.6712, 0.0252, 0.7476], ["O", 0.6728, 0.2999, 0.9572], ["Si", 0.8159, 0.2968, 0.949], ["O", 0.9097, 0.5815, 0.7632], ["Si", 0.195, 0.7342, 0.6517], ["O", 0.0431, 0.0921, 0.8105], ["O", 0.8487, 0.3807, 0.6242], ["Si", 0.6662, 0.021, 0.8345], ["Y", 0.8483, 0.9466, 0.6568], ["O", 0.2164, 0.4258, 0.77], ["Si", 0.1755, 0.662, 0.8673], ["Y", 0.4302, 0.8761, 0.7723], ["Y", 0.933, 0.361, 0.8334], ["Y", 0.6392, 0.6958, 0.8077], ["Si", 0.2606, 0.2544, 0.8771], ["O", 0.6174, 0.4976, 0.8413], ["O", 0.3242, 0.1837, 0.9592], ["O", 0.3733, 0.4243, 0.728], ["O", 0.1207, 0.7841, 0.6294], ["O", 0.1396, 0.447, 0.8204], ["O", 0.687, 0.2261, 0.6659], ["O", 0.0726, 0.0827, 0.6564], ["O", 0.1912, 0.4727, 0.7001], ["O", 0.4568, 0.9567, 0.9596], ["O", 0.341, 0.7433, 0.636], ["Si", 0.7063, 0.9018, 0.7533], ["O", 0.5007, 0.9111, 0.6792], ["O", 0.7153, 0.8104, 0.7271], ["O", 0.3771, 0.4736, 0.9249], ["O", 0.3732, 0.8542, 0.7287], ["O", 0.9682, 0.6036, 0.9203], ["O", 0.3437, 0.2123, 0.9005], ["O", 0.4743, 0.7561, 0.9044], ["O", 0.7656, 0.1678, 0.8489], ["O", 0.5899, 0.441, 0.6794], ["O", 0.3245, 0.259, 0.7741], ["O", 0.9832, 0.5221, 0.7119], ["Y", 0.4152, 0.3668, 0.8231], ["O", 0.1698, 0.3435, 0.9616], ["Si", 0.3082, 0.0986, 0.7712], ["O", 0.0538, 0.8802, 0.9227], ["Si", 0.4999, 0.8872, 0.6456], ["O", 0.5717, 0.5573, 0.6316], ["O", 0.3459, 0.6348, 0.9614], ["O", 0.4991, 0.0132, 0.6293], ["O", 0.7332, 0.3607, 0.7338], ["O", 0.1798, 0.3383, 0.6324], ["Si", 0.8612, 0.5226, 0.7315], ["Si", 0.318, 0.4403, 0.6972], ["Si", 0.211, 0.2286, 0.6487], ["O", 0.6314, 0.5447, 0.9014], ["O", 0.5866, 0.0317, 0.8063], ["O", 0.7979, 0.4049, 0.804], ["O", 0.236, 0.8257, 0.6799], ["O", 0.5914, 0.696, 0.861], ["O", 0.9632, 0.0326, 0.963], ["Si", 0.8073, 0.5463, 0.7909], ["O", 0.3195, 0.666, 0.8569], ["O", 0.3866, 0.0716, 0.6986], ["Y", 0.4934, 0.35, 0.9324], ["O", 0.7116, 0.7161, 0.6762], ["Y", 0.3248, 0.7956, 0.9323], ["Y", 0.6967, 0.2053, 0.7744], ["Y", 0.1575, 0.0619, 0.7072], ["O", 0.4627, 0.1165, 0.7689], ["O", 0.2201, 0.7728, 0.892], ["O", 0.8813, 0.6861, 0.8119], ["O", 0.2501, 0.1627, 0.8464]]}, "structure_after_r2scan": {"lattice_angstrom": [[9.567, 5.524, 0.0], [-9.567, 5.524, 0.0], [0.0, 0.0, 47.224]], "sites_fractional": [["Ga", 0.9841, 0.4909, 0.595], ["Ga", 0.1654, 0.8317, 0.5925], ["Ga", 0.9907, 0.9877, 0.5924], ["Ga", 0.1676, 0.3347, 0.5944], ["Ga", 0.3336, 0.6712, 0.5939], ["Ga", 0.3328, 0.1689, 0.5954], ["Ga", 0.5092, 0.5052, 0.5956], ["Ga", 0.6659, 0.8355, 0.5957], ["Ga", 0.5006, 0.0063, 0.5916], ["Ga", 0.6824, 0.3418, 0.5943], ["Ga", 0.836, 0.692, 0.5938], ["Ga", 0.8341, 0.1655, 0.5944], ["N", 0.161, 0.6576, 0.5817], ["N", 0.3311, 0.0025, 0.5805], ["N", 0.161, 0.1629, 0.5812], ["N", 0.3386, 0.5043, 0.5824], ["N", 0.4983, 0.835, 0.5801], ["N", 0.507, 0.3353, 0.5825], ["N", 0.6644, 0.673, 0.5795], ["N", 0.8296, 0.001, 0.5799], ["N", 0.6714, 0.1723, 0.5801], ["N", 0.8344, 0.5178, 0.581], ["N", 0.008, 0.8358, 0.5773], ["N", 0.0003, 0.3343, 0.5811], ["Ga", 0.1656, 0.6647, 0.5395], ["Ga", 0.3324, 0.0007, 0.5392], ["Ga", 0.1655, 0.1655, 0.5397], ["Ga", 0.3348, 0.501, 0.54], ["Ga", 0.5004, 0.8331, 0.5391], ["Ga", 0.5013, 0.3338, 0.5402], ["Ga", 0.6664, 0.6678, 0.539], ["Ga", 0.8322, 0.9998, 0.539], ["Ga", 0.6678, 0.1677, 0.5389], ["Ga", 0.8337, 0.5033, 0.5393], ["Ga", 0.0007, 0.8334, 0.5376], ["Ga", 0.0002, 0.3333, 0.5395], ["N", 0.0, 0.5, 0.5256], ["N", 0.1667, 0.8333, 0.5256], ["N", 0.0, 0.0, 0.5256], ["N", 0.1667, 0.3333, 0.5256], ["N", 0.3333, 0.6667, 0.5256], ["N", 0.3333, 0.1667, 0.5256], ["N", 0.5, 0.5, 0.5256], ["N", 0.6667, 0.8333, 0.5256], ["N", 0.5, 0.0, 0.5256], ["N", 0.6667, 0.3333, 0.5256], ["N", 0.8333, 0.6667, 0.5256], ["N", 0.8333, 0.1667, 0.5256], ["Ga", 0.0, 0.5, 0.4841], ["Ga", 0.1667, 0.8333, 0.4841], ["Ga", 0.0, 0.0, 0.4841], ["Ga", 0.1667, 0.3333, 0.4841], ["Ga", 0.3333, 0.6667, 0.4841], ["Ga", 0.3333, 0.1667, 0.4841], ["Ga", 0.5, 0.5, 0.4841], ["Ga", 0.6667, 0.8333, 0.4841], ["Ga", 0.5, 0.0, 0.4841], ["Ga", 0.6667, 0.3333, 0.4841], ["Ga", 0.8333, 0.6667, 0.4841], ["Ga", 0.8333, 0.1667, 0.4841], ["N", 0.1667, 0.6667, 0.4706], ["N", 0.3333, 1.0, 0.4706], ["N", 0.1667, 0.1667, 0.4706], ["N", 0.3333, 0.5, 0.4706], ["N", 0.5, 0.8333, 0.4706], ["N", 0.5, 0.3333, 0.4706], ["N", 0.6667, 0.6667, 0.4706], ["N", 0.8333, 1.0, 0.4706], ["N", 0.6667, 0.1667, 0.4706], ["N", 0.8333, 0.5, 0.4706], ["N", 0.0, 0.8333, 0.4706], ["N", 1.0, 0.3333, 0.4706], ["Ga", 0.1667, 0.6667, 0.4291], ["Ga", 0.3333, 1.0, 0.4291], ["Ga", 0.1667, 0.1667, 0.4291], ["Ga", 0.3333, 0.5, 0.4291], ["Ga", 0.5, 0.8333, 0.4291], ["Ga", 0.5, 0.3333, 0.4291], ["Ga", 0.6667, 0.6667, 0.4291], ["Ga", 0.8333, 1.0, 0.4291], ["Ga", 0.6667, 0.1667, 0.4291], ["Ga", 0.8333, 0.5, 0.4291], ["Ga", 0.0, 0.8333, 0.4291], ["Ga", 1.0, 0.3333, 0.4291], ["N", 0.0, 0.5, 0.4156], ["N", 0.1667, 0.8333, 0.4156], ["N", 0.0, 0.0, 0.4156], ["N", 0.1667, 0.3333, 0.4156], ["N", 0.3333, 0.6667, 0.4156], ["N", 0.3333, 0.1667, 0.4156], ["N", 0.5, 0.5, 0.4156], ["N", 0.6667, 0.8333, 0.4156], ["N", 0.5, 0.0, 0.4156], ["N", 0.6667, 0.3333, 0.4156], ["N", 0.8333, 0.6667, 0.4156], ["N", 0.8333, 0.1667, 0.4156], ["Ga", 0.0, 0.5, 0.3741], ["Ga", 0.1667, 0.8333, 0.3741], ["Ga", 0.0, 0.0, 0.3741], ["Ga", 0.1667, 0.3333, 0.3741], ["Ga", 0.3333, 0.6667, 0.3741], ["Ga", 0.3333, 0.1667, 0.3741], ["Ga", 0.5, 0.5, 0.3741], ["Ga", 0.6667, 0.8333, 0.3741], ["Ga", 0.5, 0.0, 0.3741], ["Ga", 0.6667, 0.3333, 0.3741], ["Ga", 0.8333, 0.6667, 0.3741], ["Ga", 0.8333, 0.1667, 0.3741], ["N", 0.1667, 0.6667, 0.3606], ["N", 0.3333, 1.0, 0.3606], ["N", 0.1667, 0.1667, 0.3606], ["N", 0.3333, 0.5, 0.3606], ["N", 0.5, 0.8333, 0.3606], ["N", 0.5, 0.3333, 0.3606], ["N", 0.6667, 0.6667, 0.3606], ["N", 0.8333, 1.0, 0.3606], ["N", 0.6667, 0.1667, 0.3606], ["N", 0.8333, 0.5, 0.3606], ["N", 0.0, 0.8333, 0.3606], ["N", 1.0, 0.3333, 0.3606], ["H", 0.3333, 1.0, 0.339], ["H", 0.1667, 0.1667, 0.339], ["H", 0.3333, 0.5, 0.339], ["H", 0.5, 0.8333, 0.339], ["H", 0.6667, 0.6667, 0.339], ["H", 0.6667, 0.1667, 0.339], ["H", 0.8333, 0.5, 0.339], ["H", 0.0, 0.8333, 0.339], ["H", 1.0, 0.3333, 0.339], ["Ga", 0.9956, 0.4927, 0.0015], ["Ga", 0.1648, 0.8265, 0.9991], ["Ga", 0.9963, 0.0014, 0.0011], ["Ga", 0.1681, 0.3317, 0.0003], ["Ga", 0.336, 0.6611, 0.0008], ["Ga", 0.3317, 0.1652, 0.9975], ["Ga", 0.5087, 0.5017, 0.9997], ["Ga", 0.6647, 0.8331, 0.0043], ["Ga", 0.4939, 0.9934, 0.9968], ["Ga", 0.6664, 0.3303, 0.9983], ["Ga", 0.8332, 0.6685, 0.9977], ["Ga", 0.8322, 0.1644, 0.0029], ["N", 0.166, 0.6597, 0.0132], ["N", 0.3292, 0.9969, 0.0122], ["N", 0.1664, 0.165, 0.0132], ["N", 0.338, 0.4962, 0.0138], ["N", 0.4957, 0.8307, 0.0143], ["N", 0.5012, 0.3294, 0.0125], ["N", 0.6718, 0.6692, 0.0145], ["N", 0.8325, 0.0009, 0.0158], ["N", 0.6629, 0.1624, 0.0126], ["N", 0.83, 0.5, 0.0128], ["N", 0.0011, 0.8348, 0.0126], ["N", 0.0007, 0.3282, 0.0149], ["Ga", 0.1669, 0.6661, 0.0547], ["Ga", 0.3328, 1.0, 0.0537], ["Ga", 0.1674, 0.1667, 0.0545], ["Ga", 0.3344, 0.4995, 0.0549], ["Ga", 0.4986, 0.8336, 0.0552], ["Ga", 0.5, 0.3323, 0.0541], ["Ga", 0.6678, 0.6663, 0.0552], ["Ga", 0.8339, 0.0006, 0.0563], ["Ga", 0.6649, 0.1658, 0.0544], ["Ga", 0.8319, 0.5002, 0.0544], ["Ga", 0.0001, 0.8332, 0.0543], ["Ga", 0.0007, 0.3327, 0.0556], ["N", 0.0, 0.5, 0.0685], ["N", 0.1667, 0.8333, 0.0685], ["N", 0.0, 0.0, 0.0685], ["N", 0.1667, 0.3333, 0.0685], ["N", 0.3333, 0.6667, 0.0685], ["N", 0.3333, 0.1667, 0.0685], ["N", 0.5, 0.5, 0.0685], ["N", 0.6667, 0.8333, 0.0685], ["N", 0.5, 0.0, 0.0685], ["N", 0.6667, 0.3333, 0.0685], ["N", 0.8333, 0.6667, 0.0685], ["N", 0.8333, 0.1667, 0.0685], ["Ga", 0.0, 0.5, 0.11], ["Ga", 0.1667, 0.8333, 0.11], ["Ga", 0.0, 0.0, 0.11], ["Ga", 0.1667, 0.3333, 0.11], ["Ga", 0.3333, 0.6667, 0.11], ["Ga", 0.3333, 0.1667, 0.11], ["Ga", 0.5, 0.5, 0.11], ["Ga", 0.6667, 0.8333, 0.11], ["Ga", 0.5, 0.0, 0.11], ["Ga", 0.6667, 0.3333, 0.11], ["Ga", 0.8333, 0.6667, 0.11], ["Ga", 0.8333, 0.1667, 0.11], ["N", 0.1667, 0.6667, 0.1235], ["N", 0.3333, 1.0, 0.1235], ["N", 0.1667, 0.1667, 0.1235], ["N", 0.3333, 0.5, 0.1235], ["N", 0.5, 0.8333, 0.1235], ["N", 0.5, 0.3333, 0.1235], ["N", 0.6667, 0.6667, 0.1235], ["N", 0.8333, 1.0, 0.1235], ["N", 0.6667, 0.1667, 0.1235], ["N", 0.8333, 0.5, 0.1235], ["N", 0.0, 0.8333, 0.1235], ["N", 1.0, 0.3333, 0.1235], ["Ga", 0.1667, 0.6667, 0.165], ["Ga", 0.3333, 1.0, 0.165], ["Ga", 0.1667, 0.1667, 0.165], ["Ga", 0.3333, 0.5, 0.165], ["Ga", 0.5, 0.8333, 0.165], ["Ga", 0.5, 0.3333, 0.165], ["Ga", 0.6667, 0.6667, 0.165], ["Ga", 0.8333, 1.0, 0.165], ["Ga", 0.6667, 0.1667, 0.165], ["Ga", 0.8333, 0.5, 0.165], ["Ga", 0.0, 0.8333, 0.165], ["Ga", 1.0, 0.3333, 0.165], ["N", 0.0, 0.5, 0.1785], ["N", 0.1667, 0.8333, 0.1785], ["N", 0.0, 0.0, 0.1785], ["N", 0.1667, 0.3333, 0.1785], ["N", 0.3333, 0.6667, 0.1785], ["N", 0.3333, 0.1667, 0.1785], ["N", 0.5, 0.5, 0.1785], ["N", 0.6667, 0.8333, 0.1785], ["N", 0.5, 0.0, 0.1785], ["N", 0.6667, 0.3333, 0.1785], ["N", 0.8333, 0.6667, 0.1785], ["N", 0.8333, 0.1667, 0.1785], ["Ga", 0.0, 0.5, 0.22], ["Ga", 0.1667, 0.8333, 0.22], ["Ga", 0.0, 0.0, 0.22], ["Ga", 0.1667, 0.3333, 0.22], ["Ga", 0.3333, 0.6667, 0.22], ["Ga", 0.3333, 0.1667, 0.22], ["Ga", 0.5, 0.5, 0.22], ["Ga", 0.6667, 0.8333, 0.22], ["Ga", 0.5, 0.0, 0.22], ["Ga", 0.6667, 0.3333, 0.22], ["Ga", 0.8333, 0.6667, 0.22], ["Ga", 0.8333, 0.1667, 0.22], ["N", 0.1667, 0.6667, 0.2335], ["N", 0.3333, 1.0, 0.2335], ["N", 0.1667, 0.1667, 0.2335], ["N", 0.3333, 0.5, 0.2335], ["N", 0.5, 0.8333, 0.2335], ["N", 0.5, 0.3333, 0.2335], ["N", 0.6667, 0.6667, 0.2335], ["N", 0.8333, 1.0, 0.2335], ["N", 0.6667, 0.1667, 0.2335], ["N", 0.8333, 0.5, 0.2335], ["N", 0.0, 0.8333, 0.2335], ["N", 1.0, 0.3333, 0.2335], ["H", 0.3333, 1.0, 0.2551], ["H", 0.1667, 0.1667, 0.2551], ["H", 0.3333, 0.5, 0.2551], ["H", 0.5, 0.8333, 0.2551], ["H", 0.6667, 0.6667, 0.2551], ["H", 0.6667, 0.1667, 0.2551], ["H", 0.8333, 0.5, 0.2551], ["H", 0.0, 0.8333, 0.2551], ["H", 1.0, 0.3333, 0.2551], ["O", 0.94, 0.8964, 0.6971], ["O", 0.4406, 0.5598, 0.6761], ["O", 0.1616, 0.5269, 0.9254], ["O", 0.0602, 0.904, 0.8419], ["O", 0.9472, 0.4241, 0.9657], ["O", 0.0535, 0.5034, 0.8773], ["Si", 0.8001, 0.7557, 0.7069], ["O", 0.8462, 0.6918, 0.8648], ["O", 0.1175, 0.2074, 0.8919], ["O", 0.6847, 0.8633, 0.9661], ["Si", 0.1506, 0.0458, 0.825], ["O", 0.8064, 0.1458, 0.9589], ["Si", 0.0128, 0.4924, 0.9113], ["O", 0.2614, 0.0443, 0.8025], ["O", 0.8588, 0.9597, 0.7704], ["Si", 0.3766, 0.9124, 0.6993], ["Si", 0.5805, 0.5586, 0.6651], ["O", 0.8341, 0.1383, 0.6339], ["Si", 0.2661, 0.4871, 0.9429], ["Si", 0.2684, 0.5354, 0.7977], ["Si", 0.0041, 0.7439, 0.9402], ["O", 0.1383, 0.2101, 0.7336], ["O", 0.8743, 0.3372, 0.9162], ["O", 0.8208, 0.6294, 0.717], ["O", 0.5583, 0.9057, 0.8547], ["O", 0.8672, 0.8434, 0.6201], ["O", 0.2722, 0.287, 0.681], ["O", 0.9478, 0.3218, 0.674], ["O", 0.2142, 0.0129, 0.7471], ["Si", 0.2609, 0.3338, 0.7512], ["O", 0.0786, 0.6777, 0.843], ["O", 0.8647, 0.7001, 0.9593], ["O", 0.3272, 0.2003, 0.633], ["O", 0.7885, 0.9348, 0.9183], ["O", 0.5863, 0.7929, 0.7737], ["O", 0.6699, 0.5406, 0.7833], ["Y", 0.6117, 0.697, 0.9306], ["O", 0.2915, 0.6865, 0.7906], ["Si", 0.4865, 0.755, 0.8702], ["Si", 0.8125, 0.9956, 0.9491], ["O", 0.3602, 0.408, 0.8631], ["O", 0.0917, 0.5693, 0.6574], ["O", 0.1381, 0.7694, 0.9609], ["Si", 0.8223, 0.2637, 0.6508], ["O", 0.6218, 0.8507, 0.635], ["Y", 0.5804, 0.2622, 0.699], ["O", 0.4206, 0.5492, 0.8075], ["O", 0.5684, 0.5263, 0.9631], ["O", 0.8896, 0.1997, 0.7943], ["Si", 0.9698, 0.737, 0.8416], ["Si", 0.6734, 0.6014, 0.8687], ["O", 0.7733, 0.9553, 0.8214], ["Si", 0.0568, 0.4742, 0.6863], ["Y", 0.1412, 0.1036, 0.9289], ["Si", 0.898, 0.0595, 0.7985], ["O", 0.6778, 0.026, 0.747], ["O", 0.6762, 0.3036, 0.9573], ["Si", 0.8197, 0.3014, 0.9489], ["O", 0.9194, 0.5827, 0.7624], ["Si", 0.196, 0.7327, 0.6514], ["O", 0.05, 0.0926, 0.8095], ["O", 0.8372, 0.374, 0.6247], ["Si", 0.674, 0.0237, 0.834], ["Y", 0.8495, 0.9437, 0.657], ["O", 0.2245, 0.433, 0.7694], ["Si", 0.1828, 0.6663, 0.8671], ["Y", 0.4356, 0.8786, 0.7727], ["Y", 0.9409, 0.3625, 0.833], ["Y", 0.6461, 0.6968, 0.8073], ["Si", 0.2658, 0.2592, 0.8775], ["O", 0.625, 0.5026, 0.841], ["O", 0.3284, 0.1878, 0.9592], ["O", 0.3777, 0.4319, 0.7269], ["O", 0.1287, 0.7941, 0.6301], ["O", 0.1481, 0.4462, 0.8203], ["O", 0.6824, 0.216, 0.6676], ["O", 0.0725, 0.0815, 0.6555], ["O", 0.194, 0.4748, 0.6978], ["O", 0.4595, 0.9587, 0.9598], ["O", 0.3412, 0.7408, 0.636], ["Si", 0.7105, 0.9016, 0.753], ["O", 0.4986, 0.9043, 0.6795], ["O", 0.7167, 0.8076, 0.7269], ["O", 0.3817, 0.4772, 0.9247], ["O", 0.3753, 0.8535, 0.7295], ["O", 0.9731, 0.6091, 0.9202], ["O", 0.3476, 0.2146, 0.9006], ["O", 0.4812, 0.7607, 0.9044], ["O", 0.7742, 0.1699, 0.8486], ["O", 0.5917, 0.4362, 0.68], ["O", 0.3364, 0.269, 0.7729], ["O", 0.9902, 0.5272, 0.7105], ["Y", 0.4216, 0.368, 0.8237], ["O", 0.1743, 0.3477, 0.9615], ["Si", 0.3211, 0.1095, 0.7707], ["O", 0.058, 0.8862, 0.9234], ["Si", 0.5003, 0.8832, 0.6458], ["O", 0.5833, 0.5528, 0.6312], ["O", 0.35, 0.6381, 0.9613], ["O", 0.5011, 0.0102, 0.6297], ["O", 0.7418, 0.3615, 0.7332], ["O", 0.1837, 0.3393, 0.6327], ["Si", 0.8683, 0.5235, 0.7307], ["Si", 0.3205, 0.4413, 0.6959], ["Si", 0.2126, 0.2271, 0.6487], ["O", 0.6412, 0.5506, 0.9011], ["O", 0.5942, 0.0363, 0.806], ["O", 0.8057, 0.4069, 0.8034], ["O", 0.2335, 0.8118, 0.6811], ["O", 0.5997, 0.7007, 0.861], ["O", 0.9659, 0.0365, 0.9631], ["Si", 0.8162, 0.5485, 0.79], ["O", 0.3263, 0.6683, 0.8572], ["O", 0.3823, 0.0637, 0.6981], ["Y", 0.4977, 0.3531, 0.9323], ["O", 0.7144, 0.7117, 0.6761], ["Y", 0.3297, 0.8006, 0.932], ["Y", 0.7073, 0.2079, 0.7736], ["Y", 0.1584, 0.0611, 0.7079], ["O", 0.4742, 0.1257, 0.7672], ["O", 0.2264, 0.7783, 0.8915], ["O", 0.8918, 0.6876, 0.8109], ["O", 0.2516, 0.1664, 0.847]]}, "definitions": "The barrier for holes is the channel's valence edge less the insulator's, and that for electrons is the insulator's conduction edge less the channel's. By our own rule, the glass's valence edge passes over one filled level for every 20 anions, which in oxides usually puts it 0.2 to 0.7 eV under the highest, and with nitrogen can put it further. Its conduction edge passes over up to as many empty levels that are spread over fewer than ten atoms.", "notes_on_the_results": {"known_limit": "Against 12 measured cases on GaN and SiC, ten of this method's conduction edges were within about 0.8 eV, as often high as low. MgO's was about 3 eV too low, and that of an oxide of Al and Ti 1.5 eV too high. So a change in the barrier for electrons between insulators was no better than predicting none. "}, "run_times": ["r²SCAN and HSE06 on the channel's crystal (4 atoms): 11 s on 16 vCPUs (Intel Xeon).", "melt, quench and vibrations of the glass with PET-MAD, 6 runs (114 atoms): 1,018 to 1,078 s each on 4 vCPUs (Intel Xeon).", "r²SCAN relaxation of the glass in the DFT code, 6 runs (114 atoms): 362 to 572 s each on 16 vCPUs (AMD EPYC, Intel Xeon).", "levels of the glass in the DFT code, once with HSE06 and twice with dielectric-dependent PBE0, 6 runs (114 atoms): 192 to 746 s each on 16 vCPUs (AMD EPYC, Intel Xeon).", "melt and quench of the insulator on the channel with PET-MAD, 10 runs (291 atoms): 843 to 1,923 s each on 16 vCPUs (AMD EPYC, Intel Xeon).", "r²SCAN relaxation of the stack in the DFT code, 10 runs (381 atoms): 262 to 551 s each on 16 vCPUs (AMD EPYC, Intel Xeon)."]}